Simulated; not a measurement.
{"formula": "CaIn5Bi2", "space_group": "Pbam", "property": "Bader charges", "method": {"name": "r²SCAN+rVV10, with Bader's analysis of the density", "program": "our DFT code", "known_error": "In our tests on over 100 crystals, our DFT code's and VASP's mean charges of an element differed by 0.01 e in the median, and by about 0.3 e at most, in perchlorates, where our DFT code's match a calculation with all the electrons."}, "notes": ["Sites are numbered by element in the order of the structure's list, and are given only where an element's atoms differ by 0.05 e or more.", "A Bader charge is not an oxidation state: in a salt it's usually smaller, and in an alloy it also counts how the atoms share the space.", "Our own script averages the atoms' charges, and gives any maximum of the density on a bond between two like atoms of a non-metal or metalloid to those atoms.", "Electrons between the atoms, as in an electride, count as an atom's unless the density has a maximum there.", "The values leave out spin–orbit coupling."], "structure": {"cell": {"a": 7.046, "b": 14.227, "c": 4.421}, "sites": [["Ca", "2a", 0, 0, 0], ["In", "2c", 0, 0.5, 0], ["In", "4g", -0.0343, 0.2396, 0], ["In", "4h", 0.2173, 0.3732, 0.5], ["Bi", "4h", 0.2488, 0.6317, 0.5]], "relaxed_in": "r²SCAN+rVV10", "starting_structure": "a calculated one from the Alexandria database"}, "values": {"mean_charges_e": {"Ca": 1.35, "In": -0.03, "Bi": -0.6}, "charges_of_unlike_sites_e": {"In1": -0.04, "In2": 0.07, "In3": -0.12}, "mean_basin_volumes_Å3": {"Ca": 15.5, "In": 27.3, "Bi": 34.9}}, "ground_state": {"method": "r²SCAN+rVV10", "program": "our DFT code", "energy_above_hull_meV_per_atom": 64, "magnetic_order": "none"}, "run_times": {"this_property": ["Our DFT code, r²SCAN+rVV10 single point with Bader charges (16 atoms, 216 k-points): 18 s on 16 vCPUs (AMD EPYC)."]}}